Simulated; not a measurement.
{"formula": "Hf2Pd3Hg", "space_group": "P4mm", "property": "Bader charges", "method": {"name": "r²SCAN, with Bader's analysis of the density", "program": "our DFT code", "known_error": "In our tests on over 100 crystals, our DFT code's and VASP's mean charges of an element differed by 0.01 e in the median, and by about 0.3 e at most, in perchlorates, where our DFT code's match a calculation with all the electrons."}, "notes": ["Sites are numbered by element in the order of the structure's list, and are given only where an element's atoms differ by 0.05 e or more.", "A Bader charge is not an oxidation state: in a salt it's usually smaller, and in an alloy it also counts how the atoms share the space.", "Our own script averages the atoms' charges, and gives any maximum of the density on a bond between two like atoms of a non-metal or metalloid to those atoms.", "Electrons between the atoms, as in an electride, count as an atom's unless the density has a maximum there.", "The values leave out spin–orbit coupling."], "structure": {"cell": {"a": 3.475, "c": 8.768}, "sites": [["Hf", "1a", 0, 0, 0], ["Hf", "1b", 0.5, 0.5, 0.4686], ["Pd", "1a", 0, 0, 0.3169], ["Pd", "1a", 0, 0, 0.6399], ["Pd", "1b", 0.5, 0.5, 0.1408], ["Hg", "1b", 0.5, 0.5, 0.808]], "relaxed_in": "r²SCAN", "starting_structure": "a calculated one from the Open Quantum Materials Database"}, "values": {"mean_charges_e": {"Hf": 1.77, "Pd": -0.95, "Hg": -0.7}, "charges_of_unlike_sites_e": {"Hf1": 1.74, "Hf2": 1.81, "Pd1": -0.98, "Pd2": -0.85, "Pd3": -1.01}, "mean_basin_volumes_Å3": {"Hf": 13.3, "Pd": 19.3, "Hg": 21.5}}, "ground_state": {"method": "r²SCAN", "program": "our DFT code", "energy_above_hull_meV_per_atom": 0, "magnetic_order": "none"}, "run_times": {"this_property": ["Our DFT code, r²SCAN single point with Bader charges (6 atoms, 784 k-points): 48 s on 4 vCPUs (Intel Xeon)."]}}